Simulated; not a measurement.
{"formula": "CaAlO(BO3)", "space_group": "Ccc2", "property": "point defect", "of": {"defect": "Si on Al's site"}, "method": {"name": "HSE06 supercell at one k-point, with the atoms held where r²SCAN left them after a search in PBEsol, and corrected for its size", "program": "VASP 6.6.1, with our DFT code for the band gap and the permittivities, and pydefect 0.10.1 for the correction", "known_error": "Twenty donors' levels were 0.13 eV from measured ones on average, but the eight deeper than 0.1 eV were 0.3 off and the worst 1.2."}, "notes": ["Charges from +1 to −1 were calculated, in a supercell of 84 atoms whose images lie 10.1 Å apart. There, at one mean-value k-point, away from Γ, VASP relaxed twelve defect structures with PBEsol, and then, with r²SCAN, the best at each charge that the defect held. A relaxation stops, often at its first step in the second functional, once it is predicted to gain under 4 meV more in the first or 8 meV in the second, and that gain is counted. One that runs out of steps may have up to 50 meV left. The size correction (after Kumagai and Oba) uses a static permittivity of 5.4 to 8.5 by axis.", "Only the nearest neighbours are listed, so longer bonds may be left out.", "The remaining notes are on the crystal's structure and ground state.", "The gap in r²SCAN is typically 20 to 30% too narrow, by our tests."], "caution": "Some of these results are doubtful; see the notes after them.", "values": {"host_band_gap_eV": 6.59, "stable_charges": null, "transition_levels": [{"charges": "+1/-1", "above_valence_band_eV": null, "below_conduction_band_eV": null}]}, "structure": {"cell": {"a": 8.259, "b": 15.232, "c": 5.751}, "sites": [["Ca", "8d", 0.1426, 0.093, 0], ["Al", "8d", 0.0136, 0.294, 0.2713], ["B", "8d", 0.2368, 0.39, 0.5342], ["O", "8d", 0.0316, 0.2332, 0.018], ["O", "8d", 0.131, 0.0579, 0.5632], ["O", "8d", 0.1511, 0.3671, 0.7316], ["O", "8d", 0.1881, 0.3611, 0.3169]], "relaxed_in": "r²SCAN", "starting_structure": "a measured one from the Crystallography Open Database"}, "ground_state": {"method": "r²SCAN", "program": "our DFT code", "energy_above_hull_meV_per_atom": 10, "magnetic_order": "none"}, "notes_on_the_results": {"notes": ["VASP then ran HSE06 on three of the defect's structures and on the perfect cell, with the atoms held. Those are the states that were stable in r²SCAN or might become so, and the hybrid hasn't tested any other charge. The valence-band top is the perfect cell's highest level, moved by r²SCAN's step from its k-point to the true top, and the gap of 6.6 eV is HSE06's by our DFT code.", "As the Fermi level rises through the gap, the defect's charge seems to go from +1 to −1. (+1/−1) isn't settled: at a charge of 0, the study in r²SCAN, with self-interaction taken out, traps its electron, and the hybrid binds it less than that study does, and by under 0.6 eV if at all, on a structure from that study. Whatever that state's energy, the charges +1 and −1 cross 5.99 eV above the valence-band top and 0.59 eV below the conduction-band bottom, so the donor level is at least that deep. The charge of −1 may not be stable at all, since the state at a charge of 0 may lie lower.", "Counting from the valence-band top, the study from r²SCAN's energies, in the same gap, has (+1/0) at 5.91 eV; (0/−1) at 5.95 eV. That study's energy at a charge of 0 isn't plain r²SCAN's, whose self-interaction tends to spread a carrier. The trapped electron's energy is taken from its orbital, as calculated in the same structure without that carrier. Not all of that study's levels are settled.", "At a charge of +1, it has 4 O at 1.61 to 1.66 Å, where Al had 4 O at 1.73 to 1.79 Å. At a charge of −1, it has 3 O at 1.66 to 1.70 Å, where Al had 4 O at 1.73 to 1.79 Å (of which 1 O is now 4.20 Å away), and lies 1.1 Å off the site, and 2 O atoms have moved 1.3 to 1.4 Å away from the defect's site.", "With self-interaction taken out, the study in r²SCAN traps an electron 0.67 eV from the conduction-band bottom, at a charge of 0. Methods can differ by half an eV or more on such a carrier, even on one structure.", "At a charge of −1 at least one starting structure didn't settle, or rearranged the whole cell, and is left out.", "These further numbers aren't settled. A state at a charge of 0 isn't counted, since a carrier is bound less than in r²SCAN with its self-interaction taken out. If it is counted, then by HSE06's own states, at +1, 0 and −1, (+1/0) lies 0.23 eV inside the conduction band.", "HSE06 often makes so wide a gap too narrow, by a few tenths of an eV or, in the widest, by over 2 eV, so levels may lie further from one edge or both than is given, and one just inside the true gap may be missed."]}, "run_times": {"this_property": ["Our DFT code, r²SCAN single point (28 atoms, 24 k-points): 9 s on 4 vCPUs (AMD EPYC).", "Our DFT code, HSE06 single point (28 atoms, 24 k-points): 47 s on 16 vCPUs (AMD EPYC).", "Our DFT code, r²SCAN single point with band energies (28 atoms, 48 k-points, bands at 4 k-points): 24 s on 4 vCPUs (AMD EPYC).", "Our DFT code, r²SCAN DFPT Γ-point phonons, permittivity and Born charges with their ground state (28 atoms, 24 k-points, further k-points of its own for the field's response): 74 s on 16 vCPUs (AMD EPYC).", "pydefect, finite-size charge corrections, 16 runs: 2 to 3 s each on 4 vCPUs (AMD EPYC), summing to 35 s.", "Its runs, timed or not, include those on the perfect crystal, and the semilocal search for the defect's structures."]}}